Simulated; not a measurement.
{"formula": "C17H12N2O", "space_group": "P-1", "property": "Bader charges", "method": {"name": "r²SCAN+rVV10, with Bader's analysis of the density", "program": "our DFT code", "known_error": "In our tests on over 100 crystals, our DFT code's and VASP's mean charges of an element differed by 0.01 e in the median, and by about 0.3 e at most, in perchlorates, where our DFT code's match a calculation with all the electrons."}, "notes": ["Sites are numbered by element in the order of the structure's list, and are given only where an element's atoms differ by 0.05 e or more.", "A Bader charge is not an oxidation state: in a salt it's usually smaller, and in an alloy it also counts how the atoms share the space.", "Our own script averages the atoms' charges, and gives any maximum of the density on a bond between two like atoms of a non-metal or metalloid to those atoms."], "caution": "The crystal's structure or ground state is in some doubt; see the notes after the results.", "values": {"mean_charges_e": {"C": 0.17, "H": 0.07, "O": -1.16, "N": -1.27}, "charges_of_unlike_sites_e": {"C1": -0.05, "C2": -0.01, "C3": 0.45, "C4": -0.05, "C5": -0.03, "C6": 0.57, "C7": -0.02, "C8": -0.03, "C9": 0.02, "C10": -0.03, "C11": 0.03, "C12": 0.96, "C13": -0.04, "C14": 0.2, "C15": -0.05, "C16": -0.01, "C17": 0.94, "H1": 0.06, "H2": 0.02, "H3": 0.06, "H4": 0.05, "H5": 0.14, "H6": 0.08, "H7": 0.07, "H8": 0.04, "H9": 0.1, "H10": 0.05, "H11": 0.09, "H12": 0.07}, "mean_basin_volumes_Å3": {"C": 10.5, "H": 6.4, "O": 13.3, "N": 22.0}}, "structure": {"cell": {"a": 6.863, "b": 9.302, "c": 10.83, "alpha": 98.78, "beta": 106.42, "gamma": 103}, "sites": [["C", "2i", 0.0331, 0.1174, 0.257], ["C", "2i", 0.0418, 0.9689, 0.2547], ["C", "2i", 0.0589, 0.1473, 0.8735], ["C", "2i", 0.1404, 0.2309, 0.3717], ["C", "2i", 0.1554, 0.9343, 0.3693], ["C", "2i", 0.2034, 0.4155, 0.9478], ["C", "2i", 0.2222, 0.4092, 0.0783], ["C", "2i", 0.253, 0.1957, 0.4861], ["C", "2i", 0.2452, 0.5574, 0.781], ["C", "2i", 0.2588, 0.0471, 0.4848], ["C", "2i", 0.2685, 0.5581, 0.916], ["C", "2i", 0.2675, 0.6414, 0.5854], ["C", "2i", 0.3007, 0.5419, 0.1767], ["C", "2i", 0.3195, 0.6718, 0.725], ["C", "2i", 0.347, 0.6899, 0.0189], ["C", "2i", 0.3622, 0.6827, 0.1474], ["C", "2i", 0.4464, 0.8208, 0.7939], ["H", "2i", 0.0578, 0.8491, 0.0754], ["H", "2i", 0.0585, 0.8564, 0.8319], ["H", "2i", 0.1346, 0.3465, 0.3729], ["H", "2i", 0.194, 0.1205, 0.9379], ["H", "2i", 0.1554, 0.4504, 0.7108], ["H", "2i", 0.1616, 0.8189, 0.3688], ["H", "2i", 0.1781, 0.3016, 0.104], ["H", "2i", 0.3347, 0.2839, 0.5759], ["H", "2i", 0.3115, 0.5359, 0.2775], ["H", "2i", 0.3442, 0.0181, 0.5739], ["H", "2i", 0.3926, 0.8002, 0.9978], ["H", "2i", 0.4195, 0.7863, 0.2241], ["O", "2i", 0.1284, 0.293, 0.8469], ["N", "2i", 0.2219, 0.6144, 0.4713], ["N", "2i", 0.4498, 0.0571, 0.1511]], "relaxed_in": "r²SCAN+rVV10", "starting_structure": "a measured one from the Crystallography Open Database"}, "ground_state": {"method": "r²SCAN+rVV10", "program": "our DFT code", "energy_above_hull_meV_per_atom": 273, "magnetic_order": "none"}, "notes_on_the_results": {"notes": ["The remaining notes are on the crystal's structure and ground state.", "Its volume ends 8% smaller than in the measured structure from which it began. The calculation leaves out thermal and zero-point expansion.", "In our tests on crystals of molecules, so narrow a gap in r²SCAN+rVV10 was typically 25 to 40% narrower than HSE06's, which may itself be too narrow."]}, "run_times": {"this_property": ["Our DFT code, r²SCAN+rVV10 single point with Bader charges (64 atoms, 72 k-points): 52 s on 16 vCPUs (Intel Xeon)."]}}